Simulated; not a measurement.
{"what": "Modifying a surface, as before an etch: added HCl, on hydroxylated rutile SnO₂(110), with 4.7 terminal OH and 4.7 bridging OH per nm²", "coverage": "1 HCl molecule in the cell, which is 0.8 per nm², or 1/6 for each (1×1) cell of the unreconstructed face", "series": "The coverage changes, through 1, 2, 4, 6 and 8 in the cell.", "method": "Plane-wave PAW DFT in our DFT code, with a smooth cutoff centred on 570 eV, a Γ-centred 2×2 mesh, a dipole correction, and Gaussian smearing of 0.02 eV, extrapolated to zero. Slabs and gases were relaxed in r²SCAN+rVV10. RPBE, rev-vdW-DF2 and HSE06 are single points on the r²SCAN+rVV10 structures and lattice, and of those only rev-vdW-DF2 has dispersion. The cell keeps the untreated lattice, so a modified layer can be strained. Energies have no zero-point, thermal or spin–orbit terms, and none is a barrier. Each slab's energy had a search for lower electronic states, spin-polarised ones included (a lighter one in HSE06). Each gas is the lowest of a few shapes, in each functional's own lowest spin, which needn't be the measured ground state.", "starting_surface": "Sn₄₈H₂₄O₁₀₈, over 128.8 Å². The slab was cut from the bulk crystal, with 4 trilayers, of which the lowest 2 are held. Water was split on it, at places that were sought with the learned potential PET-MAD and ranked in r²SCAN+rVV10. Its back has the same ending, which is held too. Binding on this face changes with the number of layers. On the bare slab, split water is bound about 0.1 eV (6%) more weakly than with five or six.", "search": "Basin hopping with short anneals, on the learned potentials PET-MAD-XS and PET-MAD-S (1.6), which have no spin, tried 3,989 structures, with the added atoms on the surface, in its bonds and beneath it. The lowest structures with other added elements were also tried here, first on a learned potential. The surface's own atoms could move, but none was added or lost. A structure didn't count if a molecule had come off (but for a hydride that hydrogen bonds hold), if two like added atoms had bonded, if one lay among the held atoms, or if it stood over 6 Å above the starting top. DFT calculated 16 of them and relaxed 12, with PET-MAD-S choosing the optimiser's steps. The lowest in this cell needn't be the real surface's form, nor one that it can reach.", "known_errors": "This surface's values haven't been checked against measurements. On elemental metals, r²SCAN+rVV10 overbound 14 measured adatoms by a mean 12% of their bonds (0.41 eV), and RPBE erred by 5%. Against nine measured enthalpies of reactions among main-group gases, the bare electronic energies were off by a mean 2% (0.16 eV) in r²SCAN+rVV10, 8% in RPBE, 5% in rev-vdW-DF2 and 2% in HSE06. Against four of tungsten's fluorides, which also lack spin–orbit coupling, r²SCAN+rVV10 overbound by a mean 7% (0.9 eV). Removal energies haven't been checked against measurements, and aren't etch rates. They can jump by several eV between coverages, with how well the hole heals. Of about 1,600 whose remaining atoms another calculation also reached, a fifth were over 10% lower with the rest in its lowest known form. RPBE's removal energies can be far below the others'. In one test each on Si, TiN and HfO₂, relaxing the slabs in RPBE at its own volume raised them by 1, 5 and 19% (up to 0.65 eV), which closed under a fifth of that difference. A second search, twice as hard and from another seed, ended over 0.05 eV a cell above or below the first in 3 of 78 plain overlayers, and in 33 of 76 rebuilt layers. Those 33 differed by a median 3% of the mean reaction energy (0.04 eV), and four by over 10%. On the same structures and one k-point, VASP differed from our DFT code by a mean 0.7% in both 173 reaction energies (0.01 eV) and 100 removal energies (0.03 eV).", "lowest_structure_in_r²SCAN+rVV10": "The added atoms lie on the surface, and break none of its back bonds. Still whole: 0 of the 1 HCl. Formed, and still on the surface: 2 H₂O (1 bonded to an atom of the surface).", "reaction_energies_eV (negative is downhill)": [{"reaction": "HCl(g) → HCl(surface, split or whole)", "mean_from_the_starting_surface": {"r²SCAN+rVV10": -1.06, "RPBE": -0.62, "rev-vdW-DF2": -0.95, "HSE06": -0.91}, "methods_on_its_sign": "they agree"}], "taking_off_an_atom": {"about": "The energy to take one atom of the surface into the gas, alone or with ligands from within 5 Å. PET-MAD-S ranked up to 12 unlike atoms that have enough within that reach, mostly with only their own and the nearest others, and DFT relaxed what the easiest of those left behind. That had no further search, so each value is an upper bound on its reaction's energy in this cell. A lone atom was taken from a modified site. Bonds and moves are net changes, since a like atom can drop into the hole. Only these products were tried.", "from_this_surface": [{"leaves_as": "H₂O(g)", "its_unpaired_electrons_in_r²SCAN+rVV10": 0, "energy_eV": {"r²SCAN+rVV10": 0.67, "RPBE": 0.32, "rev-vdW-DF2": 0.6, "HSE06": 0.52}, "methods_on_the_sign": "they agree", "bonds_cut": {"O–H": 2}, "net_bonds_gained_by_the_rest": {"O–H": 1}, "its_ligands": "It had 2 of its 2 ligands, but by the net change it left 1 of those behind, and took 1 from other atoms.", "atoms_tried": 12, "largest_move_of_the_rest_Å": 1.12}]}, "the_modified_layer": {"about": "All in r²SCAN+rVV10, as means over each group. For the surface's own atoms, two numbers are the values before and after the modification. Bonds are judged by distance. A back bond joins two of the starting surface's atoms, other than H and terminal groups, and counts as broken once it's 25% longer or another atom has gone into it. ICOHP (more negative for a stronger covalent bond, and not a bond energy) and the bond order ICOBI come from our DFT code's own, still provisional projection, and compare only between bonds of the same elements. Bader's charges are left out where their basins are in doubt. Löwdin's depend on the projection, and show only trends.", "added_atoms": [{"atoms": "1 Cl, bonded to 1 Sn", "height_over_those_Å": 2.44, "Bader_charge_e": -0.65, "Löwdin_charge_e": -0.4, "Cl–Sn": {"length_Å": 2.465, "ICOHP_eV": -4.31, "ICOBI": 0.56}}, {"atoms": "1 H, bonded to 1 O", "height_over_those_Å": 0.57, "Bader_charge_e": 0.66, "Löwdin_charge_e": 0.39, "H–O": {"length_Å": 1.042, "ICOHP_eV": -8.06, "ICOBI": 0.6}}], "lowest_and_highest_added_atom_over_the_starting_top_Å": [0.07, 0.27], "mean_distance_to_the_nearest_like_added_atom_Å": {"Cl": 11.71, "H": 11.71}, "the_surface's_atoms": [{"atoms": "1 O, bonded to 1 H of the added atoms", "rise_Å": 0.13, "Bader_charge_e": [-1.24, -1.26], "change_of_Löwdin_charge_e": 0.14}, {"atoms": "1 Sn, bonded to 1 Cl of the added atoms", "rise_Å": 0.01, "Bader_charge_e": [2.6, 2.54], "change_of_Löwdin_charge_e": -0.09, "back_bonds_an_atom": {"before": 5.0, "kept": 5.0}, "kept_back_bonds": {"to": "O", "length_Å": [2.078, 2.067], "ICOHP_eV": [-4.54, -4.63], "ICOBI": [0.476, 0.494]}}], "broken_back_bonds_in_the_cell": 0, "held_by_hydrogen_bonds_alone": {"H₂O": 1}}, "levels_eV": {"about": "The edges are the highest filled and lowest empty levels on the mesh, from the vacuum over the top face. The whole slab's are often states of its untreated back, so the upper half's take only levels with a third or more of their weight above about the starting slab's middle, and can jump by 1 eV or more as a level crosses that share. They are a thin slab's, which may be surface states, and aren't the bulk's ionisation energy or electron affinity.", "edges": {"r²SCAN+rVV10": {"before": {"whole_slab": [-7.49, -5.21], "upper_half": [-7.49, -5.21]}, "after": {"whole_slab": [-7.47, -5.24], "upper_half": [-7.47, -5.24]}}, "HSE06": {"before": {"whole_slab": [-8.39, -5.0], "upper_half": [-8.39, -5.0]}, "after": {"whole_slab": [-8.35, -5.04], "upper_half": [-8.35, -5.04]}}}, "rise_of_the_vacuum_level_over_the_held_atoms'_potential": {"r²SCAN+rVV10": 0.03, "RPBE": 0.03, "rev-vdW-DF2": 0.03, "HSE06": 0.03}}, "other_structures": {"others_that_r²SCAN+rVV10_relaxed_to_within_0.01_to_0.2_eV_a_cell": 5, "some_with_other_sites_or_bonds (which needn't be the next lowest)": [{"r²SCAN+rVV10_energy_above_this_one_eV_a_cell": 0.25, "added_atoms": "1 Cl held by hydrogen bonds alone; 1 H bonded to 1 O. Broken bonds of the surface's own: 0."}]}, "structure": {"about": "Relaxed in r²SCAN+rVV10, in Cartesian Å, and without its 126 deepest atoms.", "cell": [[11.709, 0.0, 0.0], [4.018, 10.997, 0.0], [0.0, 0.0, 34.0]], "added": ["H 8.16 10.80 17.17", "Cl 7.02 1.23 16.97"], "others": ["H 4.55 1.51 18.12", "O 3.76 0.99 17.94", "H 3.26 1.45 17.20", "H 5.36 8.02 16.97", "H 9.11 2.65 16.96", "H 2.48 6.27 16.89", "H 11.56 4.44 16.88", "H 7.47 9.40 16.74", "O 8.29 9.94 16.59", "O 5.80 8.73 16.47", "O 3.02 6.95 16.46", "O 9.56 3.34 16.46", "O 12.10 5.12 16.45", "H 5.75 3.00 16.35", "H 4.59 10.20 16.27", "H 13.71 8.33 16.21", "H 8.46 4.68 16.21", "H 11.08 6.49 16.20", "O 5.26 3.66 15.83", "O 4.08 10.91 15.82", "O 13.19 9.08 15.79", "O 10.55 7.23 15.78", "O 7.92 5.41 15.78", "O 2.62 1.84 15.76", "O 9.21 0.80 14.65", "O 10.60 9.94 14.64", "O 5.36 6.30 14.64", "O 2.74 4.50 14.61", "O 11.80 2.64 14.61", "O 7.99 8.10 14.57", "Sn 7.14 0.94 14.52", "Sn 9.75 2.81 14.51", "Sn 3.28 6.48 14.51", "Sn 12.38 4.63 14.51", "Sn 8.53 10.10 14.50", "Sn 1.32 0.99 14.50", "Sn 3.85 2.77 14.49", "Sn 5.91 8.29 14.49", "O 5.08 1.08 14.48", "Sn 11.78 8.27 14.44", "Sn 14.41 10.13 14.43", "Sn 6.51 4.62 14.43", "Sn 9.16 6.44 14.42", "O 7.66 2.92 14.35", "O 6.50 10.27 14.34", "O 3.86 8.45 14.30", "O 12.93 6.62 14.26", "O 10.31 4.78 14.24", "O 5.14 3.73 13.19", "O 11.66 0.13 13.18", "O 13.02 9.31 13.16", "O 7.77 5.60 13.15", "O 10.40 7.47 13.15", "O 2.56 1.93 13.13"]}, "run_times": ["r²SCAN+rVV10 relaxation of the starting surface in our DFT code, with other functionals' single points (180 atoms): 3,320 s on 16 vCPUs (Intel Xeon).", "r²SCAN+rVV10 relaxations of a gas in our DFT code, with other functionals' single points, 2 runs (2 to 3 atoms): 291 to 800 s each on 8 vCPUs (AMD EPYC).", "relaxations with the treatment undone, on the learned potential PET-MAD-S (1.6): 53 s on 16 vCPUs (Intel Xeon).", "HSE06 single points in our DFT code, from r²SCAN+rVV10's states, 2 runs (180 to 182 atoms): 2,795 to 5,663 s each on 32 vCPUs (AMD EPYC 9755).", "basin hopping on the learned potentials PET-MAD-XS and PET-MAD-S (1.6), 2 runs (182 atoms): 2,338 to 3,381 s each on 16 vCPUs (Intel Xeon).", "r²SCAN+rVV10 relaxations of a coverage's candidates in our DFT code, with other functionals' single points (182 atoms): 5,839 s on 16 vCPUs (Intel Xeon).", "relaxations with a learned potential, and not DFT (182 atoms): 1 s on one shared H100.", "r²SCAN+rVV10 relaxations of the surfaces that products leave behind, in our DFT code, with other functionals' single points (179 atoms): 4,027 s on 16 vCPUs (Intel Xeon)."]}